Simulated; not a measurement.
{"formula": "K6TlF12", "space_group": "R-3", "property": "electric field gradients and quadrupole couplings", "method": {"name": "r²SCAN", "program": "dft", "known_error": "In our tests on 74 crystals, none a known magnet or with a U, 83 quadrupole couplings lay typically 10% from the measured ones, but small ones can be far off, and in four salts with nearly degenerate d orbitals Fe's Mössbauer splittings were mostly 1.6 to 3 times too large."}, "notes": ["The gradients are for atoms at rest. Vzz is the tensor's principal value of largest size. A coupling is the size of eQVzz/h, for the isotope's tabulated quadrupole moment Q (Stone, IAEA, INDC(NDS)-0833, 2021). A site's number counts its element's sites in the structure's order.", "Spin–orbit coupling is left out, which can move the gradients at and beside Tl. In our tests it moved some heavy elements' by next to nothing, and Bi's in Bi₂Se₃ by over half.", "We haven't compared a gradient at Tl with measurement, so the known error doesn't cover it.", "The gradients are those of the magnetic state, whose order, uneven filling of the orbitals or slight distortion can give a site a gradient or an asymmetry that the structure's symmetry forbids. Where it makes a site's atoms differ, the largest is given. An NQR line leaves out the hyperfine field of that order, which would split it.", "The remaining notes are on the crystal's structure and ground state.", "Where the moments lie on non-metals, the gap in r²SCAN can be far narrower than a hybrid functional's.", "r²SCAN can choose the wrong magnetic order, or give one to a crystal that really has none."], "caution": "The crystal's structure or ground state is in some doubt; see the notes after the results.", "values": {"sites": {"K": {"Vzz_1e21_V_per_m2": 1.89, "asymmetry": 0.35, "Vzz_axis": "at 80° to its shortest bond (to F)", "isotope": "39K", "quadrupole_coupling_size_MHz": 2.76, "highest_NQR_line_MHz": 1.41}, "Tl": {"Vzz_1e21_V_per_m2": 12.1, "asymmetry": 0.0}, "F1": {"Vzz_1e21_V_per_m2": 9.16, "asymmetry": 0.08}, "F2": {"Vzz_1e21_V_per_m2": 26.0, "asymmetry": 0.06}}}, "structure": {"cell": {"a": 11.17, "c": 10.273}, "sites": [["K", "18f", 0.0582, 0.4808, 0.321], ["Tl", "3a", 0, 0, 0], ["F", "18f", 0.0397, 0.1835, 0.8908], ["F", "18f", 0.0703, 0.4926, 0.0523]], "relaxed_in": "r²SCAN", "starting_structure": "a calculated one from the Alexandria database"}, "ground_state": {"method": "r²SCAN", "program": "dft", "energy_above_hull_meV_per_atom": 34, "magnetic_order": "ferromagnetic", "kind_of_order_is_decided_in_this_method": false}, "notes_on_the_results": {"notes": ["The remaining notes are on the crystal's structure and ground state.", "The magnetic order is undecided, since the lowest states are too close to rank with confidence."]}, "run_times": {"this_property": ["r²SCAN single point with electric field gradients (19 atoms, 128 k-points, spin-polarised): 10 s on 16 vCPUs (AMD EPYC)."]}}